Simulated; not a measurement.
{"series": "on bare Mo(110): Ti(NMe₂)₄ loses one NMe₂ after another, the first as it arrives from the gas", "what_changes": "the number of ligands already lost", "about": "These values are gathered from the members' own records, and the series may have further members that aren't given here. A pair of members is compared in the methods that have both. The methods disagree on it if two put it in opposite orders, each by more than any stated margin, and it's otherwise too close to tell if one is within that margin. Signs are counted likewise. A percentage is null where the mean size is within the margin. Agreement between methods doesn't show that they're right.", "quantities": [{"quantity": "the barrier from the lowest earlier minimum on the surface to the saddle, in eV", "methods_and_checks": [{"for": ["0"], "about": "Plane-wave PAW DFT on slabs in the DFT code, with no zero-point terms. A learned potential proposed the structures, r²SCAN+rVV10 converged them, and any other method is a single point on those. This sort of step missed our check against measurements. Against 10 barriers from the gas to the dissociation of H₂, CH₄ and NH₃ on elemental metals, derived from experiments, r²SCAN+rVV10 was off by 0.34 eV on average (55% of their mean size), and too low in 9. Of 24 differences over 0.3 eV between those cases, r²SCAN+rVV10 had the right sign in 24, and was off by 0.26 eV (35%) on average. Most of the references are for a rigid face, where ours relaxes. That of H₂ on Ru is on the way in from the gas, where ours is a later saddle. No precursor was checked. RPBE has no dispersion term, so can put a state that dispersion binds, as it does a large adsorbed molecule, far too high. The methods' agreement is therefore also counted without it."}, {"for": ["1"], "about": "Plane-wave PAW DFT on slabs in the DFT code, with no zero-point terms. A learned potential proposed the structures, r²SCAN+rVV10 converged them, and any other method is a single point on those. This sort of step hasn't been checked against measurements. Where 17 of our saddles' energies from the gas were set against experiments, mostly for small molecules on silicon and metals, r²SCAN+rVV10 was off by 0.38 eV on average (70% of their mean size), and too low in 16. On the same structures the error was 0.30 eV (55%) in rev-vdW-DF2, 0.28 eV (51%) in RPBE. RPBE has no dispersion term, so can put a state that dispersion binds, as it does a large adsorbed molecule, far too high. The methods' agreement is therefore also counted without it."}], "members": [{"member": "0", "r²SCAN+rVV10": 0.49, "rev-vdW-DF2": 0.47, "RPBE": 0.46}, {"member": "1", "r²SCAN+rVV10": 0.65, "rev-vdW-DF2": 0.63, "RPBE": 0.75}], "agreement": {"margin": 0.03, "all methods but RPBE": {"on_each_member's_sign": {"agree": 2, "disagree": 0}, "on_each_pair's_order": {"agree": 1, "disagree": 0}}, "all methods": {"on_each_member's_sign": {"agree": 2, "disagree": 0}, "on_each_pair's_order": {"agree": 1, "disagree": 0}}, "rev-vdW-DF2 against r²SCAN+rVV10": {"on_each_member's_sign": {"agree": 2, "disagree": 0}, "on_each_pair's_order": {"agree": 1, "disagree": 0}, "mean_difference": -0.02, "mean_absolute_difference_as_percent_of_the_mean_size": 3.5, "mean_absolute_difference_in_changes_between_members_as_percent_of_their_mean_size": 0.0}, "RPBE against r²SCAN+rVV10": {"on_each_member's_sign": {"agree": 2, "disagree": 0}, "on_each_pair's_order": {"agree": 1, "disagree": 0}, "mean_difference": 0.035, "mean_absolute_difference_as_percent_of_the_mean_size": 11.4, "mean_absolute_difference_in_changes_between_members_as_percent_of_their_mean_size": 81.2}}}, {"quantity": "the largest rise on the whole way from the reactants to the products, any desorption included, in eV", "methods_and_checks": [{"for": ["0"], "about": "Plane-wave PAW DFT on slabs in the DFT code, with no zero-point terms. A learned potential proposed the structures, r²SCAN+rVV10 converged them, and any other method is a single point on those. This sort of step missed our check against measurements. Against 10 barriers from the gas to the dissociation of H₂, CH₄ and NH₃ on elemental metals, derived from experiments, r²SCAN+rVV10 was off by 0.34 eV on average (55% of their mean size), and too low in 9. Of 24 differences over 0.3 eV between those cases, r²SCAN+rVV10 had the right sign in 24, and was off by 0.26 eV (35%) on average. Most of the references are for a rigid face, where ours relaxes. That of H₂ on Ru is on the way in from the gas, where ours is a later saddle. No precursor was checked. RPBE has no dispersion term, so can put a state that dispersion binds, as it does a large adsorbed molecule, far too high. The methods' agreement is therefore also counted without it."}, {"for": ["1"], "about": "Plane-wave PAW DFT on slabs in the DFT code, with no zero-point terms. A learned potential proposed the structures, r²SCAN+rVV10 converged them, and any other method is a single point on those. This sort of step hasn't been checked against measurements. Where 17 of our saddles' energies from the gas were set against experiments, mostly for small molecules on silicon and metals, r²SCAN+rVV10 was off by 0.38 eV on average (70% of their mean size), and too low in 16. On the same structures the error was 0.30 eV (55%) in rev-vdW-DF2, 0.28 eV (51%) in RPBE. RPBE has no dispersion term, so can put a state that dispersion binds, as it does a large adsorbed molecule, far too high. The methods' agreement is therefore also counted without it."}], "members": [{"member": "0", "r²SCAN+rVV10": 0.49, "rev-vdW-DF2": 0.47, "RPBE": 0.5}, {"member": "1", "r²SCAN+rVV10": 0.65, "rev-vdW-DF2": 0.63, "RPBE": 0.75}], "agreement": {"margin": 0.03, "all methods but RPBE": {"on_each_member's_sign": {"agree": 2, "disagree": 0}, "on_each_pair's_order": {"agree": 1, "disagree": 0}}, "all methods": {"on_each_member's_sign": {"agree": 2, "disagree": 0}, "on_each_pair's_order": {"agree": 1, "disagree": 0}}, "rev-vdW-DF2 against r²SCAN+rVV10": {"on_each_member's_sign": {"agree": 2, "disagree": 0}, "on_each_pair's_order": {"agree": 1, "disagree": 0}, "mean_difference": -0.02, "mean_absolute_difference_as_percent_of_the_mean_size": 3.5, "mean_absolute_difference_in_changes_between_members_as_percent_of_their_mean_size": 0.0}, "RPBE against r²SCAN+rVV10": {"on_each_member's_sign": {"agree": 2, "disagree": 0}, "on_each_pair's_order": {"agree": 1, "disagree": 0}, "mean_difference": 0.055, "mean_absolute_difference_as_percent_of_the_mean_size": 9.6, "mean_absolute_difference_in_changes_between_members_as_percent_of_their_mean_size": 56.2}}}, {"quantity": "the reaction energy, in eV", "methods_and_checks": [{"for": ["0"], "about": "Plane-wave PAW DFT on slabs in the DFT code, with no zero-point terms. A learned potential proposed the structures, r²SCAN+rVV10 converged them, and any other method is a single point on those. This sort of step missed our check against measurements. Against 10 barriers from the gas to the dissociation of H₂, CH₄ and NH₃ on elemental metals, derived from experiments, r²SCAN+rVV10 was off by 0.34 eV on average (55% of their mean size), and too low in 9. Of 24 differences over 0.3 eV between those cases, r²SCAN+rVV10 had the right sign in 24, and was off by 0.26 eV (35%) on average. Most of the references are for a rigid face, where ours relaxes. That of H₂ on Ru is on the way in from the gas, where ours is a later saddle. No precursor was checked. RPBE has no dispersion term, so can put a state that dispersion binds, as it does a large adsorbed molecule, far too high. The methods' agreement is therefore also counted without it."}, {"for": ["1"], "about": "Plane-wave PAW DFT on slabs in the DFT code, with no zero-point terms. A learned potential proposed the structures, r²SCAN+rVV10 converged them, and any other method is a single point on those. This sort of step hasn't been checked against measurements. Where 17 of our saddles' energies from the gas were set against experiments, mostly for small molecules on silicon and metals, r²SCAN+rVV10 was off by 0.38 eV on average (70% of their mean size), and too low in 16. On the same structures the error was 0.30 eV (55%) in rev-vdW-DF2, 0.28 eV (51%) in RPBE. RPBE has no dispersion term, so can put a state that dispersion binds, as it does a large adsorbed molecule, far too high. The methods' agreement is therefore also counted without it."}], "members": [{"member": "0", "r²SCAN+rVV10": -3.91, "rev-vdW-DF2": -3.49, "RPBE": -0.47}, {"member": "1", "r²SCAN+rVV10": 0.0, "rev-vdW-DF2": -0.04, "RPBE": -0.1}], "agreement": {"margin": 0.03, "all methods but RPBE": {"on_each_member's_sign": {"agree": 1, "disagree": 0, "too_close_to_tell": 1}, "on_each_pair's_order": {"agree": 1, "disagree": 0}}, "all methods": {"on_each_member's_sign": {"agree": 1, "disagree": 0, "too_close_to_tell": 1}, "on_each_pair's_order": {"agree": 1, "disagree": 0}}, "rev-vdW-DF2 against r²SCAN+rVV10": {"on_each_member's_sign": {"agree": 1, "disagree": 0, "too_close_to_tell": 1}, "on_each_pair's_order": {"agree": 1, "disagree": 0}, "mean_difference": 0.19, "mean_absolute_difference_as_percent_of_the_mean_size": 11.8, "mean_absolute_difference_in_changes_between_members_as_percent_of_their_mean_size": 11.8}, "RPBE against r²SCAN+rVV10": {"on_each_member's_sign": {"agree": 1, "disagree": 0, "too_close_to_tell": 1}, "on_each_pair's_order": {"agree": 1, "disagree": 0}, "mean_difference": 1.67, "mean_absolute_difference_as_percent_of_the_mean_size": 90.5, "mean_absolute_difference_in_changes_between_members_as_percent_of_their_mean_size": 90.5}}}]}